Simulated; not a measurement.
{"formula": "Sr2HfS4", "space_group": "Pbam", "property": "lattice thermal conductivity", "of": {"temperature_K": 600}, "method": {"name": "the phonons' Boltzmann equation with three-phonon, four-phonon and isotope scattering, and wave-like tunnelling between branches, on forces from r²SCAN+rVV10", "program": "The DFT code, phono3py 4.13 and FourPhonon 1.3, with our own scripts for the force constants", "known_error": "In our tests near 300 K, some in PBEsol, crystals that were too anharmonic for this method or had imaginary modes came out at 0.3 to 4 times the measured value."}, "notes": ["The crystal is taken as perfectly ordered, and any mixing of its elements on one kind of site, as in a solid solution, would usually lower the conductivity, and greatly if their masses differ widely.", "Wavevectors q are in the reciprocal axes of the conventional cell.", "The values leave out spin–orbit coupling.", "The remaining notes are on the crystal's structure and ground state.", "The gap in r²SCAN+rVV10 is typically 20 to 30% too narrow, by our tests."], "caution": "Some of these results are doubtful; see the notes after them.", "structure": {"cell": {"a": 7.314, "b": 11.854, "c": 3.977}, "sites": [["Sr", "4g", 0.089, 0.3194, 0], ["Hf", "2b", 0, 0, 0.5], ["S", "4g", 0.2208, 0.0505, 0], ["S", "4h", 0.1231, 0.8033, 0.5]], "relaxed_in": "r²SCAN+rVV10", "starting_structure": "a calculated one from the Alexandria database"}, "values": {"conductivity_W_per_m_K": null}, "ground_state": {"method": "r²SCAN+rVV10", "program": "dft", "energy_above_hull_meV_per_atom": 30, "magnetic_order": "none"}, "notes_on_the_results": {"notes": ["The conductivity isn't settled, since at 600 K the calculated widths of its phonons are on average 9.1% of their frequencies, and we trust this perturbation theory only up to 8%. The fitted force constants give no imaginary phonon.", "The solution itself came to 1.33 W/(m K), as a mean over directions. That and the figures below may be far off, and count as no values. In our tests, crystals that were too anharmonic mostly came out at 0.4 to 0.9 times their measured conductivities, but CuI at 4 times. The force constants were fitted to the forces in 100 randomly displaced supercells, with Born charges found by perturbation theory with r²SCAN.", "By direction, the solution came to 1.17 W/(m K) along a, 0.81 along b and 2.00 along c.", "The heat capacity is 1.65 MJ/(m³ K). In displacements as large as classical thermal motion's, the cubic forces are 26% of the harmonic ones. The strongest bonds set that figure, which says little of a loosely held atom. Over all the modes, most of which carry little heat, the phonons' widths are on average 9.1% of their frequencies. Four-phonon collisions make 22% of the scattering of those that carry the heat.", "Half of the heat is carried by phonons below 54 cm⁻¹, and nine tenths below 149, in a spectrum that reaches 344. Half is carried by free paths of over 4.8 nm, in modes that hold 2.0% of the heat capacity. Half is carried by phonons that are faster than 2.2 km/s, and half by those that live longer than 2.5 ps. These medians follow whichever modes still carry the heat, so more scattering can raise them. Those figures are of the mean over directions. In the worst one, half of the heat is carried by modes that hold 0.35% of the heat capacity, and the carriers' velocities have a median component that way of 1.5 km/s, and their lifetimes a median of 3.6 ps. In the best, those are 1.5%, 1.9 km/s and 2.1 ps.", "By frequency, in steps of 20 cm⁻¹ from zero, the shares of the heat are 14, 24, 16, 11, 9, 8, 5, 5 and 2%, with 5% above 180. By branch, counted from the lowest at each wavevector, the first 6 carry 19, 16, 8, 13, 4 and 4%, and the other 36 together 37%.", "These are the 8 modes with the largest shares of the heat on this mesh of 525 wavevectors, each with its number of equivalent wavevectors, its frequency, speed and lifetime, and their joint share: branch 1 at q = (0, 0, 1/15), ×2, 16 cm⁻¹, 2.7 km/s, 130 ps, 7.2%; branch 4 at q = (1/7, 0, 0), ×2, 30 cm⁻¹, 4.5 km/s, 12 ps, 2.3%; branch 2 at q = (1/7, 0, 1/15), ×4, 24 cm⁻¹, 2.6 km/s, 23 ps, 2.3%; branch 4 at q = (1/7, 1/5, 0), ×4, 40 cm⁻¹, 4.4 km/s, 7.9 ps, 2.2%; branch 3 at q = (0, 1/5, 0), ×2, 23 cm⁻¹, 4.0 km/s, 15 ps, 1.9%; branch 2 at q = (0, 1/5, 0), ×2, 16 cm⁻¹, 2.8 km/s, 29 ps, 1.6%; branch 1 at q = (1/7, 0, 1/15), ×4, 23 cm⁻¹, 2.6 km/s, 16 ps, 1.5%; branch 4 at q = (0, 1/5, 1/15), ×4, 37 cm⁻¹, 4.5 km/s, 5.4 ps, 1.5%. The modes nearest Γ also stand for the longer waves that the mesh misses, so their shares, and those of the lowest frequencies, depend on the mesh. The four-phonon rates are sampled at random, so the lifetime and share of a mode that is scattered mostly that way can be far off.", "It would be 30% higher without four-phonon scattering, the same with one isotope of each element, and 2% lower by relaxation times, which treat every collision as resisting the flow. Tunnelling between modes gives 19% of it, or 0.26 W/(m K), which is left out of the shares of the heat above. Our own correction for the longest sound waves, which phono3py's mesh samples poorly, gives 10% of the conductivity. In grains of 100 nm, whose walls scatter every phonon, it is 1.13 W/(m K), or 85% as much. That includes 0.26 W/(m K) of tunnelling, which was calculated again with the walls' scattering added to the modes' widths. Of the heat in those grains, tunnelling aside, half is carried below 65 cm⁻¹ and nine tenths below 155, and the lowest three branches carry 35%. With tunnelling, the conductivity within such a grain is 1.03 W/(m K) along a, 0.71 along b and 1.67 along c. Tunnelling isn't calculated again for the mean values without four-phonon scattering and with one isotope of each element, but is held at 0.26 W/(m K).", "By the fitted force constants, the lowest optical mode at Γ is 28 cm⁻¹, moving the atoms mostly along c, with 98% of its kinetic energy on Hf; and the lowest mode of the waves that double the cell, at q = (1/2, 1/2, 0), is 25 cm⁻¹, moving the atoms mostly along c, with 98% of its kinetic energy on Hf. Under 40 cm⁻¹ the fit can be off by tens of cm⁻¹, and can hide a weak instability. A mode can be low because its atoms are heavy, so these shares needn't show which atom is held most loosely.", "At 600 K its phonons are strongly damped. Heat then also shifts their frequencies, which is left out, and can change the value by a third or more.", "A separate calculation of its harmonic spectrum, by frozen waves, found no imaginary mode at its own wavevectors."]}, "run_times": {"this_property": ["Drawing of randomly displaced supercells: 1 s on 4 vCPUs (AMD EPYC).", "r²SCAN+rVV10 single point, 104 runs: from 11 s (42 atoms, 2×2×2 k-mesh) to 64 s (70 atoms, 16 k-points) on 16 vCPUs (AMD EPYC), summing to 32 min.", "r²SCAN DFPT permittivity and Born charges with their ground state (14 atoms, 48 k-points, further k-points of its own for the field's response): 37 s on 16 vCPUs (AMD EPYC).", "phono3py and FourPhonon, phonon Boltzmann transport with three-phonon scattering and randomly sampled four-phonon processes, after a fit of force constants to given forces (14 atoms, 525 three-phonon q-points): 3.3 min on 16 vCPUs (AMD EPYC).", "Together these used 9.6 vCPU-hours."]}}